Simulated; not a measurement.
{"formula": "La5Mo2O12", "space_group": "P1", "property": "altermagnetism and spin splitting", "method": {"name": "r²SCAN+U (U = 2.7 eV on Mo)", "program": "dft", "known_error": "Its classing of a given order agreed with a second analysis for all 137 antiferromagnets in our tests, so it is as sure as the calculated order and structure."}, "notes": ["The remaining notes are on the crystal's structure and ground state.", "The gap in r²SCAN+U may be too narrow, but a U on Mo or W can also open a gap in a crystal that is really a metal.", "r²SCAN+U can choose the wrong magnetic order, or give one to a crystal that really has none.", "With a U, an order of the d orbitals can distort a crystal far more than it really does."], "caution": "The crystal's structure or ground state is in some doubt; see the notes after the results.", "values": {"is_altermagnet": false, "largest_spin_moment_within_a_sphere_μB": 1.04}, "structure": {"cell": {"a": 6.127, "b": 7.141, "c": 7.823, "alpha": 105.71, "beta": 90.06, "gamma": 115.33}, "sites": [["La", "1a", 0, 0, 0], ["La", "1a", 0.0043, 0.9998, 0.5273], ["La", "1a", 0.3819, 0.7656, 0.7167], ["La", "1a", 0.388, 0.7633, 0.1893], ["La", "1a", 0.6922, 0.3826, 0.8552], ["Mo", "1a", 0.4666, 0.3814, 0.359], ["Mo", "1a", 0.9382, 0.3821, 0.3531], ["O", "1a", 0.1005, 0.6964, 0.9384], ["O", "1a", 0.1214, 0.7045, 0.4385], ["O", "1a", 0.2001, 0.3802, 0.525], ["O", "1a", 0.2096, 0.3842, 0.1835], ["O", "1a", 0.2857, 0.0764, 0.2803], ["O", "1a", 0.2895, 0.0734, 0.7811], ["O", "1a", 0.5914, 0.6868, 0.4321], ["O", "1a", 0.5987, 0.6924, 0.9354], ["O", "1a", 0.6912, 0.3846, 0.541], ["O", "1a", 0.6982, 0.3781, 0.1764], ["O", "1a", 0.7858, 0.0676, 0.7757], ["O", "1a", 0.7995, 0.0592, 0.2827]], "relaxed_in": "r²SCAN+U (U = 2.7 eV on Mo)", "starting_structure": "a calculated one from the Alexandria database"}, "ground_state": {"method": "r²SCAN+U", "program": "dft", "energy_above_hull_meV_per_atom": 0, "magnetic_order": "antiferromagnetic"}, "notes_on_the_results": {"notes": ["In the calculated order, spins are opposed in all of the Mo2–Mo2 pairs at 6.13 Å and in half at 7.14 Å. An element's sites are numbered as they come in the structure. The real crystal's pattern can be another.", "It isn't an altermagnet, since a translation takes one spin's atoms to the other's, which makes the two spins' bands the same at every k-point. None of the orders that were searched is one.", "The remaining notes are on the crystal's structure and ground state.", "The crystal's structure is within 0.1 Å of space group C2.", "The crystal's relaxation began in space group C2/m with 19 atoms in the primitive cell, and didn't keep that symmetry.", "A U works against bonds between atoms of Mo or W, and favours moments in their place: in our tests with r²SCAN, it removed the pairs of MoO₂'s measured structure, and took the real La₂Mo₂O₇ from 9 to 67 meV per atom above the hull. Here such atoms have moments and lie near enough to bond, so those moments, the structure and any gap may be false, and the crystal may seem more stable than it is."]}}